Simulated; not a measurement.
{"formula": "Mg3Mo2Al18", "space_group": "Fd-3m", "property": "thermal expansion", "method": {"name": "the quasi-harmonic approximation to first order (Grüneisen's relation), by finite displacements in r²SCAN", "program": "The DFT code for the forces and stresses, with our own scripts for the phonons and their sums", "known_error": "In our test of r²SCAN on 24 metals, mostly elements, the mean coefficient near 300 K was typically 10% from the measured one, and nine in ten were within 27%."}, "notes": ["The phonons are frozen waves at 2 special wavevectors, in supercells of up to 92 atoms, with the crystal pulled and pushed by up to 0.8%.", "The modes and the stiffness are kept as at 0 K, so above 300 K a real crystal's coefficient usually rises further than these do.", "The full quasi-harmonic approximation, which lets the crystal soften as it swells, is no surer than the first order. Here the full approximation takes each frequency as a straight line in the strain. In our test on seven cubic crystals, a fifth to a third of its rise over the first-order value came from that simplification.", "The listed modes are at the volume of 0 K, and their Grüneisen parameters are for pressure from all sides. A single mode's is less sure than a group's, above all at a low frequency.", "Left out are defects, melting and other changes of phase, and any anharmonicity beyond the modes' shift with strain.", "In our test the first-order coefficient in plain r²SCAN was 14 to 32% too low for Li, Na, K, Mg and Al.", "A mean coefficient is over the directions, and at one temperature unless a range is named. The bulk moduli are Reuss's bound. Those at 0 and 300 K are the static lattice's at those temperatures' volumes, so they have only the softening that comes from swelling. The modes are grouped by frequency, and their Grüneisen parameters are weighted by heat capacity. Those, the thermal pressures and any compliances are at the volume of 0 K with zero-point motion, and the mean coefficient is the thermal pressure over three times the modulus there."], "values": {"mean_linear_expansion_at_300_K_1e-6_per_K": 12.6, "mean_linear_expansion_by_temperature_1e-6_per_K": {"100 K": 6.5, "200 K": 11.2, "300 K": 12.6, "400 K": 13.3, "500 K": 13.6, "700 K": 13.8, "1000 K": 14.0, "1300 K": 14.0}, "mean_linear_expansion_from_300_to_1000_K_1e-6_per_K": 13.7, "fully_quasi_harmonic_expansion_at_300_K_1e-6_per_K": 13.4, "mean_gruneisen_parameter_at_300_K": 1.63, "mean_frequency_by_third_of_the_modes_cm-1": {"lowest": 144, "middle": 217, "highest": 329}, "gruneisen_parameter_by_third_of_the_modes": {"lowest": 1.6, "middle": 1.7, "highest": 1.7}, "part_of_mean_expansion_by_third_of_the_modes_1e-6_per_K": {"lowest": 4.4, "middle": 4.3, "highest": 3.9}, "thermal_pressure_at_300_K_MPa_per_K": 3.6, "zero_point_swelling_percent_of_volume": 0.7, "volume_at_300_K_Å3_per_atom": 17.03, "density_at_300_K_g_per_cm3": 3.18, "static_bulk_modulus_GPa": 98, "bulk_modulus_at_0_K_GPa": 96, "bulk_modulus_at_300_K_GPa": 93, "heat_capacity_at_constant_pressure_at_300_K_J_per_K_mol_atoms": 23.0, "specific_heat_at_300_K_J_per_g_K": 0.705, "electrons_part_of_heat_capacity_J_per_K_mol_atoms": 0.2, "calculated_wavevectors": [{"at": "L", "percent_of_zone": 50.0, "modes_as_cm-1_and_gruneisen_parameter": [[70, 1.3], [70, 1.3], [85, 1.9], [85, 1.9], [112, 1.5], [114, 2.6], [124, 2.2], [124, 2.2], [125, 1.4], [125, 1.4], [127, 0.9], [129, 1.5], [129, 1.5], [129, 1.9], [136, 1.2], [137, 2.1], [140, 0.7], [142, 1.5], [142, 1.5], [143, 1.9], [143, 1.9], [147, 1.6], [147, 1.6], [147, 1.8], [156, 1.6], [156, 1.6], [156, 1.9], [157, 1.5], [157, 1.5], [160, 1.4], [160, 1.4], [161, 1.4], [162, 1.2], [164, 1.7], [165, 1.5], [165, 1.5], [168, 1.8], [168, 1.8], [169, 1.8], [169, 1.8], [175, 1.55], [175, 1.55], [176, 1.35], [178, 1.44], [178, 1.83], [180, 2.0], [180, 2.0], [184, 1.71], [187, 1.54], [187, 1.54], [189, 1.83], [189, 1.83], [191, 1.62], [191, 1.62], [195, 1.62], [195, 1.62], [196, 1.37], [199, 1.76], [199, 1.76], [199, 1.76], [202, 1.86], [206, 1.74], [208, 1.54], [208, 1.54], [209, 1.59], [209, 1.59], [210, 1.6], [210, 1.71], [214, 1.64], [214, 1.64], [217, 1.53], [220, 1.73], [220, 1.73], [220, 1.59], [225, 1.53], [225, 1.53], [225, 1.89], [230, 1.55], [233, 1.68], [233, 1.68], [234, 1.83], [238, 1.55], [241, 1.67], [241, 1.67], [243, 1.9], [244, 1.79], [251, 1.55], [251, 1.55], [252, 1.67], [252, 1.67], [258, 1.63], [258, 1.54], [258, 1.54], [262, 1.72], [262, 1.72], [269, 1.91], [272, 1.71], [272, 1.71], [275, 1.74], [275, 1.74], [278, 1.69], [278, 1.69], [280, 1.58], [280, 1.99], [282, 1.78], [282, 1.78], [289, 1.95], [289, 1.81], [289, 1.81], [292, 1.7], [293, 1.87], [299, 1.73], [299, 1.73], [305, 1.65], [316, 1.71], [316, 1.71], [326, 1.73], [326, 1.73], [346, 1.68], [346, 1.68], [350, 1.69], [350, 1.69], [354, 1.71], [356, 1.67], [368, 1.72], [370, 1.7], [375, 1.45], [387, 1.5], [387, 1.5], [391, 1.53], [391, 1.53], [393, 1.58], [412, 1.58], [413, 1.65], [413, 1.65], [418, 1.45], [418, 1.45], [419, 1.52]]}, {"at": "X", "percent_of_zone": 50.0, "modes_as_cm-1_and_gruneisen_parameter": [[82, 1.8], [82, 1.8], [97, 1.5], [97, 1.5], [107, 2.1], [107, 2.1], [111, 1.1], [111, 1.1], [120, 1.9], [120, 1.9], [127, 1.5], [127, 1.5], [138, 1.5], [138, 1.5], [138, 1.5], [138, 1.5], [139, 1.9], [139, 1.9], [142, 0.8], [142, 0.8], [149, 1.9], [149, 1.9], [150, 1.5], [150, 1.5], [150, 1.7], [150, 1.7], [157, 1.8], [157, 1.8], [158, 1.9], [158, 1.9], [163, 1.5], [163, 1.5], [167, 1.6], [167, 1.6], [169, 1.7], [169, 1.7], [171, 1.75], [171, 1.75], [171, 1.47], [171, 1.47], [172, 1.64], [172, 1.64], [177, 1.52], [177, 1.52], [181, 1.51], [181, 1.51], [181, 1.88], [181, 1.88], [185, 1.45], [185, 1.45], [186, 1.76], [186, 1.76], [186, 1.52], [186, 1.52], [195, 1.91], [195, 1.91], [196, 1.71], [196, 1.71], [196, 1.65], [196, 1.65], [200, 1.71], [200, 1.71], [208, 1.63], [208, 1.63], [213, 1.73], [213, 1.73], [215, 1.47], [215, 1.47], [216, 1.53], [216, 1.53], [216, 1.54], [216, 1.54], [220, 1.64], [220, 1.64], [229, 1.77], [229, 1.77], [229, 1.69], [229, 1.69], [235, 1.72], [235, 1.72], [236, 1.6], [236, 1.6], [236, 1.66], [236, 1.66], [243, 1.49], [243, 1.49], [243, 1.75], [243, 1.75], [259, 1.74], [259, 1.74], [261, 1.74], [261, 1.74], [264, 1.62], [264, 1.62], [264, 1.59], [264, 1.59], [267, 1.82], [267, 1.82], [275, 1.69], [275, 1.69], [277, 1.74], [277, 1.74], [283, 1.89], [283, 1.89], [285, 1.76], [285, 1.76], [288, 1.84], [288, 1.84], [291, 1.7], [291, 1.7], [291, 1.73], [291, 1.73], [295, 1.79], [295, 1.79], [320, 1.71], [320, 1.71], [330, 1.73], [330, 1.73], [347, 1.69], [347, 1.69], [352, 1.67], [352, 1.67], [352, 1.68], [352, 1.68], [368, 1.72], [368, 1.72], [384, 1.47], [384, 1.47], [386, 1.52], [386, 1.52], [394, 1.53], [394, 1.53], [411, 1.65], [411, 1.65], [416, 1.54], [416, 1.54], [417, 1.46], [417, 1.46]]}]}, "structure": {"origin_choice": 2, "cell": {"a": 14.565}, "sites": [["Mg", "8a", 0.125, 0.125, 0.125], ["Mg", "16c", 0, 0, 0], ["Mo", "16d", 0.5, 0.5, 0.5], ["Al", "48f", 0.4837, 0.125, 0.125], ["Al", "96g", 0.0588, 0.0588, 0.3238]], "relaxed_in": "r²SCAN", "starting_structure": "a calculated one from the Materials Project"}, "ground_state": {"method": "r²SCAN", "program": "dft", "energy_above_hull_meV_per_atom": 0, "magnetic_order": "none"}, "notes_on_the_results": {"notes": ["As a check, a set that samples the zone more coarsely (one special wavevector, in a supercell of 92 atoms) gives a mean coefficient of 12.7 × 10⁻⁶/K and a mean Grüneisen parameter of 1.64, both at 300 K. Both sets were chosen by the learned potentials PET-OMAD and PET-MAD, which give 17.2 and 16.3 × 10⁻⁶/K for the mean coefficient at 300 K, on structures that the potentials relaxed and DFT didn't.", "In the coarser set of wavevectors, the Grüneisen parameters of the groups of modes differ by up to 0.01, and their mean frequencies by up to 1%.", "No mode at these wavevectors has a negative Grüneisen parameter.", "In DFT the crystal has no imaginary mode at the wavevectors that were calculated for these numbers, near the volume that zero-point motion gives it. The electrons are smeared by 0.25 eV, which can hide an instability that comes from states near the Fermi level. The crystal is stable throughout the zone in the learned potentials PET-OMAD, PET-MAD and PET-OMat, on structures that the potentials relaxed and DFT didn't.", "A separate calculation of its harmonic spectrum, by frozen waves, found no imaginary mode at its own wavevectors."]}, "run_times": {"this_property": ["The learned potential PET-OMAD, relaxation, and quasi-harmonic phonons in supercells (46-atom unit cell): 76 s on 16 vCPUs (AMD EPYC).", "The learned potential PET-MAD, relaxation, and quasi-harmonic phonons in supercells (46-atom unit cell): 2.0 min on 16 vCPUs (AMD EPYC).", "The learned potential PET-OMat, relaxation, and quasi-harmonic phonons in supercells (46-atom unit cell): 77 s on 16 vCPUs (AMD EPYC).", "r²SCAN single point, 62 runs: from 14 s (46 atoms, 4×4×4 k-mesh) to 4.6 min (92 atoms, 24 k-points) on 16 vCPUs, summing to 2.2 h.", "Together these used 36 vCPU-hours."]}}